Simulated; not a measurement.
{"material": "amorphous SiO₂/largely crystalline HfO₂ with an oxide layer of 50% Ba and 50% La, at 3.6×10¹⁴ cations/cm²", "family": "thinner and thicker dipole layers between amorphous silica and largely crystalline hafnia", "design": {"dopant": "La", "codopant": "Ba", "share": 50, "cations": 4}, "added_cations_1e14_per_cm2": {"Ba": 1.81, "La": 1.81}, "method": "Learned potentials made this structure. NEP89 quenched the two films, and PET-MAD relaxed them, and then, with every mass set to 25 u, melted the middle of the stack at 5000 K, held it at 3200 K for 4.5 ps, cooled it to 1400 K in 9 ps and then to 100 K, and relaxed it. r²SCAN at 500 eV (PAW, Γ point, dipole correction) then relaxed it for up to 12 steps, towards 0.12 eV/Å. Atoms tagged 0 stayed where the potentials put them, and those tagged 2 moved as one body. The undoped stacks' and crystalline oxides' values were calculated beforehand in the DFT code, with the same PAW files. A threshold shift is the vacuum step of a blank, which is the same stack with a layer of HfO₂, less this stack's. The blank's layer has as many cations as this one. What HSE06 adds to the blank is taken from a blank with eight. No cell was tested for whether bonds still join the silica to the hafnia.", "check_against_measurements": "At this dose the method failed its check. With La, Al and Y, mean shifts from the blank were 0.165 V off, where predicting no shift gives 0.166, though the three came out in the measured order. From the stack with no layer, which wasn't the check's zero, they were 0.05 V off. The measured values were interpolated or scaled from other doses, and the other elements and quantities are unchecked at this one. No measured shift was compared for Ba. Measured with La alone, in other stacks: −55 mV for each 10¹⁴/cm² (Suarez-Segovia et al., IEEE Electron Device Letters), and −0.35 V from a cap of unknown dose (Sato et al., VLSI Symposium 2008).", "limits": "There is no silicon channel, gate metal or fixed charge, and the layer was put at the interface by hand. The potentials have no explicit long-range electrostatics. PET-MAD's energies favour large dipoles more than r²SCAN's do, so it probably exaggerates differences between layers. The slab's free faces can set its gap. The melt's height is fixed by an assumed volume for each oxide, which the added thickness mostly repeats.", "note": "This is one small glass. Its step scatters from glass to glass by 0.6 to 1.2 V, depending on the layer, so only the mean of many is a prediction. A state's shares are as the DFT code divides it among the atoms, and another division would give other shares.", "zero_of_the_shifts": "The blank only adds HfO₂ to HfO₂, which should shift nothing, yet its vacuum step lies 0.21 ± 0.05 V from that of the stack with no layer, for an unknown cause. So the zero of these shifts is unsure by about that much, and those from the blank were mostly more negative than the measured ones.", "threshold_shift_of_all_cells_V": {"mean": -0.642, "standard_error": 0.069, "cells": 128, "mean_from_the_stack_with_no_layer": -0.429}, "r2SCAN": {"vacuum_step_hafnia_less_silica_eV": -1.069, "slab_gap_eV": 4.465, "highest_filled_state_shares": {"Si": 0.04, "O": 0.94, "Hf": 0.01, "La": 0.01, "Ba": 0.01}, "lowest_empty_state_shares": {"Si": 0.0, "O": 0.38, "Hf": 0.54, "La": 0.08, "Ba": 0.0}, "threshold_shift_V": -0.675, "largest_force_left_eV_per_angstrom": 0.305, "dopants": {"Ba": {"effective_coordination_number": 5.04, "oxygen_bond_angstrom": 2.664, "share_of_its_oxygens_on_Si": 0.33, "share_of_its_oxygens_on_Hf": 0.75}, "La": {"effective_coordination_number": 5.25, "oxygen_bond_angstrom": 2.423, "share_of_its_oxygens_on_Si": 0.27, "share_of_its_oxygens_on_Hf": 0.82}}, "Si_O_Si_bridges": 45, "oxygens_on_one_Si": 6, "O_O_bonds": 0}, "structure_from_the_learned_potentials": {"cell_angstrom": [10.5, 10.5, 28.0], "elements": "Si O O O O O O Si O Si O O Si O Si Si O O O O O O O Si O Si Si Si O Si O O Si O Si O O O Si Si O O O O O O Si Si O O O O O O Si Si O O O O O Si Si O O O O Si O Si O Si O Hf Hf O Hf Hf Hf O O Hf Hf O O Hf Hf O Hf O O O O O O O Hf O Hf Hf O O O Hf O O O O O O Hf O O Hf O O O Hf O O O Hf O O O Hf O Hf O O O O O O O Hf Hf O Hf Hf O O O O O O La O La Ba O O Ba", "tags": "000101010101000101100110101010011100000101101001111000110010110010111110122221212221221211212122211112212211221111111222222112211121212112212111111111111", "positions_angstrom": [[4.192, 7.309, 6.198], [10.113, 2.678, 6.874], [5.676, 0.878, 5.076], [4.305, 4.651, 11.976], [7.445, 2.252, 6.582], [5.263, 8.564, 10.095], [2.158, 2.069, 6.353], [5.141, 8.534, 11.701], [2.629, 6.923, 5.97], [8.998, 10.398, 12.553], [1.363, 6.406, 8.299], [2.32, 5.936, 10.704], [7.486, 5.762, 8.532], [6.693, 7.176, 8.419], [5.198, 10.013, 5.895], [8.21, 0.354, 9.691], [8.448, 8.192, 6.332], [7.516, 5.154, 10.023], [0.223, 7.451, 10.556], [10.499, 6.681, 5.931], [5.989, 3.708, 5.208], [5.46, 2.138, 12.194], [9.824, 0.599, 13.683], [3.377, 1.341, 7.148], [0.52, 6.879, 13.162], [1.363, 6.176, 6.671], [0.76, 5.294, 13.611], [5.959, 2.256, 5.958], [6.371, 8.086, 12.619], [1.162, 3.162, 7.034], [6.44, 9.789, 6.916], [8.88, 6.238, 11.923], [0.976, 6.183, 9.839], [9.304, 8.773, 12.535], [8.837, 1.728, 7.179], [5.156, 6.067, 5.839], [8.263, 9.516, 8.735], [6.666, 4.734, 7.578], [5.213, 7.354, 9.036], [0.1, 3.641, 11.115], [4.788, 8.552, 5.292], [4.893, 10.117, 12.059], [4.753, 6.043, 9.845], [4.737, 2.256, 7.058], [4.538, 8.116, 15.402], [1.644, 3.34, 8.59], [6.424, 5.077, 5.984], [6.1, 0.704, 11.766], [9.179, 0.259, 10.968], [3.405, 2.595, 10.629], [9.027, 3.534, 11.493], [8.926, 6.031, 7.849], [8.643, 1.626, 8.786], [3.774, 10.405, 6.564], [4.061, 3.025, 12.043], [8.057, 4.885, 11.546], [4.245, 7.67, 7.796], [7.83, 5.786, 5.484], [6.694, 0.621, 10.272], [1.404, 4.589, 6.348], [0.921, 4.219, 12.391], [9.965, 7.405, 12.011], [8.938, 6.659, 6.338], [8.978, 0.225, 6.566], [9.177, 4.38, 17.086], [2.813, 1.052, 8.646], [0.098, 4.839, 10.006], [2.176, 2.231, 9.646], [0.843, 2.253, 10.629], [3.835, 5.963, 11.175], [7.074, 4.715, 12.778], [8.029, 9.513, 7.124], [9.244, 9.72, 16.952], [9.576, 1.415, 22.497], [4.328, 9.248, 21.396], [0.83, 7.809, 22.921], [6.077, 1.413, 22.498], [4.256, 2.658, 17.589], [9.576, 6.664, 22.496], [3.986, 6.52, 18.372], [2.578, 8.132, 21.104], [7.826, 9.251, 21.4], [2.578, 6.661, 22.493], [7.807, 4.408, 19.267], [0.824, 5.368, 22.863], [0.827, 3.998, 21.395], [2.669, 0.087, 18.712], [7.822, 5.371, 22.87], [4.49, 8.242, 17.441], [4.355, 1.325, 19.121], [7.828, 2.563, 22.923], [2.138, 5.368, 14.443], [6.078, 2.884, 21.108], [5.273, 5.357, 14.701], [7.828, 7.812, 22.924], [4.327, 7.809, 22.922], [7.826, 4.001, 21.398], [1.049, 6.287, 17.901], [5.9, 5.418, 18.764], [3.705, 4.2, 14.884], [6.298, 7.202, 18.032], [2.577, 2.881, 21.103], [4.325, 2.56, 22.922], [7.916, 2.869, 17.741], [7.822, 0.122, 22.872], [9.565, 0.162, 20.912], [4.597, 2.472, 15.555], [7.88, 2.461, 15.618], [0.83, 2.56, 22.921], [2.573, 0.157, 20.911], [2.478, 5.183, 18.623], [7.78, 9.397, 19.195], [9.096, 7.084, 17.985], [5.833, 7.208, 14.333], [7.461, 7.364, 15.42], [6.2, 4.251, 17.23], [0.796, 9.899, 19.209], [0.828, 9.248, 21.395], [9.576, 8.136, 21.108], [6.072, 0.161, 20.912], [0.824, 0.119, 22.865], [4.327, 3.999, 21.395], [2.574, 5.407, 20.91], [9.74, 1.858, 17.737], [6.084, 9.665, 17.059], [6.078, 6.661, 22.497], [6.071, 5.41, 20.91], [6.117, 0.297, 18.861], [2.516, 1.582, 17.427], [0.847, 4.142, 19.306], [4.328, 0.118, 22.867], [7.783, 1.453, 19.226], [6.078, 8.134, 21.108], [4.313, 4.08, 19.223], [9.565, 5.411, 20.911], [9.464, 0.21, 18.748], [7.811, 8.331, 17.271], [9.577, 2.885, 21.108], [2.577, 1.412, 22.495], [9.782, 5.377, 18.659], [4.327, 5.367, 22.866], [2.726, 9.18, 17.259], [3.051, 4.241, 16.86], [4.431, 9.348, 19.225], [6.139, 1.712, 17.394], [4.049, 7.338, 12.08], [6.294, 0.976, 15.207], [3.226, 2.877, 13.394], [7.816, 4.72, 15.008], [0.719, 8.003, 16.099], [7.335, 0.325, 12.811], [10.053, 4.772, 14.515], [0.262, 2.15, 15.446]]}, "structure_after_r2SCAN": {"cell_angstrom": [10.5, 10.5, 28.0], "elements": "Si O O O O O O Si O Si O O Si O Si Si O O O O O O O Si O Si Si Si O Si O O Si O Si O O O Si Si O O O O O O Si Si O O O O O O Si Si O O O O O Si Si O O O O Si O Si O Si O Hf Hf O Hf Hf Hf O O Hf Hf O O Hf Hf O Hf O O O O O O O Hf O Hf Hf O O O Hf O O O O O O Hf O O Hf O O O Hf O O O Hf O O O Hf O Hf O O O O O O O Hf Hf O Hf Hf O O O O O O La O La Ba O O Ba", "tags": "000101010101000101100110101010011100000101101001111000110010110010111110122221212221221211212122211112212211221111111222222112211121212112212111111111111", "positions_angstrom": [[4.192, 7.309, 6.198], [10.113, 2.678, 6.874], [5.676, 0.878, 5.076], [4.376, 4.594, 11.954], [7.445, 2.252, 6.582], [5.301, 8.488, 10.177], [2.158, 2.069, 6.353], [5.112, 8.375, 11.788], [2.629, 6.923, 5.97], [9.089, 10.274, 12.521], [1.363, 6.406, 8.299], [2.333, 5.61, 10.599], [7.486, 5.762, 8.532], [6.693, 7.176, 8.419], [5.198, 10.013, 5.895], [8.238, 0.332, 9.688], [8.448, 8.192, 6.332], [7.508, 5.162, 10.023], [0.377, 7.304, 10.662], [10.499, 6.681, 5.931], [5.989, 3.708, 5.208], [5.544, 2.052, 12.067], [9.883, 0.614, 13.565], [3.377, 1.341, 7.148], [0.588, 6.54, 13.251], [1.363, 6.176, 6.671], [0.732, 4.914, 13.695], [5.959, 2.256, 5.958], [6.224, 7.796, 12.779], [1.162, 3.162, 7.034], [6.44, 9.789, 6.916], [8.914, 6.195, 11.913], [0.988, 6.043, 9.829], [9.507, 8.663, 12.595], [8.837, 1.728, 7.179], [5.156, 6.067, 5.839], [8.263, 9.516, 8.735], [6.666, 4.734, 7.578], [5.213, 7.354, 9.036], [0.03, 3.522, 11.085], [4.788, 8.552, 5.292], [4.971, 9.986, 12.167], [4.748, 5.995, 9.769], [4.737, 2.256, 7.058], [4.481, 6.875, 15.214], [1.644, 3.34, 8.59], [6.424, 5.077, 5.984], [6.16, 0.58, 11.754], [9.225, 0.146, 10.934], [3.438, 2.636, 10.534], [8.947, 3.482, 11.498], [8.926, 6.031, 7.849], [8.643, 1.626, 8.786], [3.774, 10.405, 6.564], [4.155, 2.948, 11.944], [8.054, 4.885, 11.536], [4.245, 7.67, 7.796], [7.83, 5.786, 5.484], [6.716, 0.532, 10.252], [1.404, 4.589, 6.348], [0.87, 4.004, 12.372], [10.104, 7.24, 12.114], [8.938, 6.659, 6.338], [8.978, 0.225, 6.566], [9.098, 3.135, 16.967], [2.813, 1.052, 8.646], [0.03, 4.748, 9.993], [2.173, 2.22, 9.631], [0.816, 2.167, 10.566], [3.818, 5.842, 11.079], [7.006, 4.768, 12.743], [8.029, 9.513, 7.124], [9.026, 8.516, 16.859], [9.379, 0.12, 22.367], [4.131, 7.954, 21.266], [0.632, 6.515, 22.79], [5.88, 0.119, 22.367], [3.919, 1.434, 17.484], [9.379, 5.37, 22.366], [3.807, 5.249, 18.058], [2.381, 6.837, 20.973], [7.629, 7.957, 21.269], [2.38, 5.367, 22.363], [7.628, 3.156, 19.142], [0.627, 4.074, 22.732], [0.63, 2.703, 21.264], [2.477, -1.2, 18.607], [7.625, 4.077, 22.739], [4.341, 7.019, 17.209], [4.108, 0.09, 19.013], [7.631, 1.269, 22.793], [2.071, 4.737, 14.597], [5.88, 1.589, 20.978], [5.264, 4.301, 14.636], [7.631, 6.518, 22.793], [4.129, 6.515, 22.792], [7.628, 2.706, 21.267], [0.821, 5.237, 18.16], [5.709, 4.228, 18.619], [3.599, 3.395, 14.967], [6.103, 6.046, 17.981], [2.38, 1.587, 20.972], [4.128, 1.266, 22.791], [7.705, 1.663, 17.588], [7.625, -1.173, 22.742], [9.368, -1.132, 20.782], [4.252, 1.46, 15.433], [7.59, 1.398, 15.505], [0.632, 1.265, 22.791], [2.376, -1.137, 20.781], [2.267, 4.034, 18.605], [7.583, 8.164, 19.076], [8.836, 5.772, 17.72], [5.824, 6.177, 13.98], [7.295, 6.312, 15.254], [6.13, 3.191, 17.053], [0.589, 8.614, 19.046], [0.63, 7.953, 21.265], [9.379, 6.841, 20.978], [5.875, -1.134, 20.781], [0.627, -1.176, 22.734], [4.13, 2.704, 21.264], [2.377, 4.112, 20.78], [9.52, 0.635, 17.612], [5.889, 8.51, 16.917], [5.88, 5.367, 22.366], [5.874, 4.116, 20.78], [5.879, -0.91, 18.732], [2.247, 0.321, 17.33], [0.646, 2.872, 19.156], [4.13, -1.176, 22.737], [7.549, 0.221, 19.064], [5.881, 6.84, 20.978], [4.129, 2.858, 19.086], [9.368, 4.116, 20.78], [9.246, -1.008, 18.628], [7.592, 7.14, 17.144], [9.38, 1.591, 20.978], [2.38, 0.118, 22.364], [9.574, 4.165, 18.595], [4.13, 4.073, 22.736], [2.61, 7.996, 17.091], [2.677, 3.041, 16.835], [4.233, 8.086, 19.097], [5.84, 0.586, 17.293], [3.921, 7.23, 11.966], [6.017, -0.079, 15.059], [3.244, 2.573, 13.194], [7.775, 3.747, 15.002], [0.484, 6.876, 16.239], [7.391, 0.102, 12.756], [9.941, 4.514, 14.557], [0.373, 1.472, 15.695]]}, "run_times": ["melt and quench of 2 cells with the learned potential PET-MAD, 64 runs (153 atoms): 1,863 to 4,908 s each on 4 vCPUs (AMD EPYC, Intel Xeon).", "r²SCAN relaxation, 128 runs (153 atoms): 119 to 816 s each on 16 vCPUs (AMD EPYC, Intel Xeon).", "HSE06 single point, 4 runs (153 atoms): 329 to 444 s each on 16 vCPUs (AMD EPYC)."]}